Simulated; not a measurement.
{"formula": "GaN", "space_group": "P6_3mc", "property": "the electronic and static permittivities, Born charges and optical vibrations at Γ", "method": {"name": "the dielectric response, starting from the crystal as relaxed in HSEsol", "program": "our DFT code", "run_in": "HSEsol", "as_run": ["Our DFT code calculated the response to a field and the vibrations at Γ by perturbation theory in HSEsol, for the relaxed crystal."], "by_quantity": ["birefringence: HSEsol, of the electrons alone, at long wavelengths; in size", "refractive index: HSEsol, of the electrons alone, at long wavelengths"], "in_general": "Perturbation theory gives the electronic permittivity and, except in most magnets, the Born charges. Where it can't take the ground state's functional, another stands in. Harmonic vibrations give the ions' part. Against measurements, r²SCAN's electronic permittivity was typically 5% off (HSE06's 2%), at worst 31% high or 66% low, and the top frequency 3%. Across 120 crystals, r²SCAN's static permittivity was typically 4% off below 20, and 21% above. Our DFT code gives the electrons' response and force constants. A repeat uses VASP. Our own scripts take slopes where runs give only forces or Berry phases, impose symmetry and sum rules, find the modes, and apply Gonze and Lee's formulas."}, "notes": ["Our DFT code calculated the response to a field and the vibrations at Γ by perturbation theory in HSEsol, for the relaxed crystal."], "values": {"electronic_permittivity": 5.09, "static_permittivity": 9.4, "refractive_index": 2.257, "birefringence": 0.031, "lowest_optical_vibration_at_Γ_in_cm⁻¹": 145, "highest_vibration_at_Γ_without_the_longitudinal_shift_in_cm⁻¹": 722, "highest_vibration_at_Γ_with_the_longitudinal_shift_in_cm⁻¹": 766}, "structure": {"cell": {"a": 3.161, "c": 5.142}, "sites": [["Ga", "2b", "1/3", "2/3", 0], ["N", "2b", "1/3", "2/3", 0.3771]], "relaxed_in": "HSEsol", "starting_structure": "a calculated one from the Materials Project"}, "notes_on_the_results": {"notes": ["Electronic permittivity ε∞, with the ions held: 5.05 in the plane of a and b and 5.19 along c, with a mean of 5.09. Well below the gap and above the vibrations, the mean gives a refractive index of 2.257, and the birefringence is 0.031, with the higher index for a field along c.", "Born charges in e, as means over directions: Ga +2.67, N −2.67. For a shift and a field along c they are +2.75 and −2.75.", "Static permittivity, with the ions free and the cell held: 9.04 in the plane of a and b and 10.0 along c, with a mean of 9.36. Of the 4.26 that the ions add to the mean, 2.66 comes from the vibration at 573 cm⁻¹ (kinetic energy 83% N and 17% Ga) and 1.60 from that at 547 cm⁻¹ (83% N and 17% Ga). The polar vibrations' mean frequency, weighted by what each adds and taken over inverse squares, is 562 cm⁻¹.", "Optical vibrations at Γ, without the longitudinal shift, in cm⁻¹: 145 (×2), 343, 547*, 573* (×2), 583 (×2), 722. Those marked * are infrared-active. The lowest one's kinetic energy is 88% Ga and 12% N, and the highest one's 100% N. With the field that a long polar wave brings, the highest frequency in any direction is 766 cm⁻¹, and that vibration's kinetic energy is 83% N and 17% Ga."]}, "run_times": {"this_calculation": ["Our DFT code, HSEsol DFPT Γ-point phonons with their ground state (4 atoms, 486 k-points): 4.0 min on 16 vCPUs (Intel Xeon).", "Our DFT code, HSEsol single point (4 atoms, 144 k-points): 24 s on 16 vCPUs (Intel Xeon).", "Our DFT code, HSEsol DFPT permittivity and Born charges with their ground state (4 atoms, 144 k-points, 600-point k-mesh for the field's response in a reduced basis, 48-point k-mesh for the exact exchange in that response): 81 s on 16 vCPUs (Intel Xeon).", "Together these used 91 vCPU-minutes."]}}